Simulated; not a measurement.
{"formula": "CsH2PO2", "space_group": "Pnma", "property": "core-level shift in X-ray photoemission", "of": {"line": "O 1s", "reference": "IrO₂, in space group 136"}, "method": {"name": "r²SCAN without spin–orbit coupling, with a core electron taken out of one atom in a supercell of 48 atoms, and the valence electrons relaxed (ΔSCF). Our own script subtracts the reference crystal's result", "program": "VASP 6.6.1, with our DFT code and pydefect 0.10.1 for a charged supercell's images", "known_error": "In our tests on 16 lines of oxides with a gap, 11 shifts were 0.4 to 1.5 eV above the measured ones, by 1.1 on average, and the others, which were Ti's and those of the narrow-gap Bi₂O₂Se, were up to 0.8 below them."}, "notes": ["The hole leaves the supercell charged. The screening part includes a correction of +0.94 eV for its periodic images, with the electrons' permittivity of 2.2 to 2.4 that our DFT code gives in r²SCAN.", "Counted from the valence band's top, as the known error's measurements of such crystals are too, a shift tells as much of that top as of the atom's charge. Counted from the Fermi level, as most spectra are, the line would lie higher by up to that top's real distance from the conduction band. The top is r²SCAN's, whose error differs between kinds of state, so a small shift between two crystals with unlike tops may be the functional's.", "A positive shift is a higher binding energy than the reference's. The initial-state part is from the level's depth in the ground state, and the screening part is positive where the hole is screened less well than in the reference. Satellites, vibrations and surfaces are left out.", "The level's depth is from the crystal's own cell, and the screening part from two runs of the supercell with the same settings, with the hole and without. There the hole's atom is a species of its own, and the others may have softer PAW files.", "The reference was calculated at its measured structure.", "The remaining notes are on the crystal's structure and ground state.", "The gap in r²SCAN is typically 20 to 30% too narrow, by our tests."], "structure": {"cell": {"a": 8.386, "b": 6.719, "c": 7.878}, "sites": [["Cs", "4c", 0.1317, 0.25, 0.1393], ["H", "4c", 0.2456, 0.25, 0.551], ["H", "4c", 0.4833, 0.25, 0.9424], ["P", "4c", 0.1167, 0.25, 0.6693], ["O", "8d", 0.1194, 0.057, 0.766]], "relaxed_in": "r²SCAN", "starting_structure": "a measured one from the Crystallography Open Database"}, "values": {"binding_energy_from_the_valence_band_top_eV": 528.82, "binding_energy_shift_eV": -1.18, "initial_state_part_eV": -4.09, "screening_part_eV": 2.92, "counted_from": "the valence band's top", "reference_counted_from": "the Fermi level"}, "ground_state": {"method": "r²SCAN", "program": "our DFT code", "energy_above_hull_meV_per_atom": 41, "magnetic_order": "none"}, "run_times": {"this_property": ["Our DFT code, r²SCAN DFPT permittivity and Born charges with their ground state (24 atoms, 24 k-points, further k-points of its own for the field's response): 8 s on 16 vCPUs (AMD EPYC).", "pydefect, image-charge correction: 2 s on 4 vCPUs (AMD EPYC).", "Its runs, timed or not, include those on its reference."]}}